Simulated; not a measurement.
{"formula": "FeGa2Se4", "space_group": "I-4", "property": "surface energy and band edges", "of": {"face": "(1 1 0)", "terminations": ["FeGaSe2, with GaSe2 at 2.00 Å beneath it as cut", "GaSe2, with FeGaSe2 at 2.00 Å beneath it as cut"]}, "method": {"name": "r²SCAN on a slab", "program": "dft"}, "notes": ["The cut breaks 4.7 Ga–Se (2.42 Å) and 2.3 Fe–Se (2.46 Å) bonds per nm², for the two new faces together.", "The slab's two sides differ, so its energy and stress are their means, and any pair of numbers is in the order of the terminations.", "The slab is bare and stoichiometric. A learned potential (PET-OMat) chose its cut.", "The remaining notes are on the crystal's structure and ground state.", "r²SCAN can choose the wrong magnetic order, or give one to a crystal that really has none."], "caution": "Some of these results are doubtful; see the notes after them.", "structure": {"cell": {"a": 5.649, "c": 10.729}, "sites": [["Fe", "2a", 0, 0, 0], ["Ga", "2b", 0, 0, 0.5], ["Ga", "2c", 0, 0.5, 0.25], ["Se", "8g", 0.2454, 0.2602, 0.8691]], "relaxed_in": "r²SCAN", "starting_structure": "a calculated one from the Alexandria database", "slab": {"atoms": 70, "thickness_A": 20.0, "surface_cell": {"a": 6.69, "b": 13.13, "gamma": 77.4}}}, "values": {"mean_surface_energy_J_per_m2": null, "ionisation_energy_eV": null, "electron_affinity_eV": null}, "ground_state": {"method": "r²SCAN", "program": "dft", "energy_above_hull_meV_per_atom": 11, "magnetic_order": "antiferromagnetic"}, "notes_on_the_results": {"notes": ["As cut, the slab has an electric field inside, from a polar cut or from charge that passes between its sides, and it wasn't relaxed. Another termination of this face needn't have one. Such a field tilts a slab's levels, and makes its energy depend on its thickness. So its figures are unreliable, and none is given as a value.", "The remaining notes are on the crystal's structure and ground state.", "Another structure of this formula, one from the Materials Project in space group P-42m, lies 7 meV per atom below the crystal.", "Without a U, the gap in r²SCAN of a compound with moments on an open d shell can be several times too narrow."], "on_the_method": {"known_error": "None applies, since it gives no value."}}, "run_times": {"this_property": ["The learned potential PET-OMat, first guess at the structure, which DFT may not use (14 atoms): 14 s on 4 vCPUs (AMD EPYC).", "The learned potential PET-OMat, screening and relaxations of candidate slabs, 5 runs (at most 96 atoms): from 46 s (1 face) to 6.9 min (13 faces) on 16 vCPUs, summing to 11 min.", "r²SCAN single point, 34 runs (spin-polarised): from 27 s (14 atoms, 105 k-points) to 69 min (42 atoms, 90 k-points, cell with vacuum) on 16 vCPUs, summing to 5.7 h.", "r²SCAN relaxation in a fixed cell, 8 runs (spin-polarised, cell with vacuum): from 2.2 min (56 atoms, 4 k-points, 5 steps) to 13 min (84 atoms, 4 k-points, 11 steps) on 16 vCPUs (Intel Xeon), summing to 50 min.", "r²SCAN single point with band energies, 3 runs (spin-polarised): from 73 s (14 atoms, 60 k-points, bands at 1 k-point) to 51 min (84 atoms, 9 k-points, bands at 14 k-points, cell with vacuum) on 16 vCPUs (Intel Xeon), summing to 64 min.", "r²SCAN single point with band energies (14 atoms, 24 k-points, bands at 1 k-point, spin-polarised): 56 s on 4 vCPUs (Intel Xeon).", "HSE06 single point with band energies (14 atoms, 24 k-points, bands at 4 k-points, spin-polarised): 2.1 min on 16 vCPUs (Intel Xeon).", "HSE06 single point, 3 runs (spin-polarised, cell with vacuum): from 8.0 min (28 atoms, 8 k-points) to 26 min (56 atoms, 4 k-points) on 16 vCPUs (Intel Xeon), summing to 49 min.", "Together these used 138 vCPU-hours.", "These runs were for 8 cuts of its faces together."]}}